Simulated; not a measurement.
{"formula": "Pt2CuB", "space_group": "Cmcm", "property": "relaxed structure and formation energy", "method": {"name": "r²SCAN", "program": "our DFT code", "known_error": "On alloys and other crystals with few anions or none in our tests, it missed measured formation enthalpies by 0.05 eV per atom and volumes by 1.5% on average. Its competing phases and elements may have used one too. Put on one zero, their energies agreed within 0.13 meV per atom in nine of ten, but about one magnetic run in fifty ended in another state."}, "notes": ["A learned potential took the relaxation's first steps, and DFT finished it. No distortion of lower symmetry was looked for, except any that an order of spins or orbitals brings, so the crystal may be unstable against one.", "The values with spin–orbit coupling rest on a further run, with no atom moved. All the others leave it out. In our tests on six compounds, our DFT code and VASP differed by 0.01 eV per atom on average in the coupling's effect on the formation energy.", "The hull is built from a list of measured and predicted phases of these elements, in the same method. Most of those were relaxed by a learned potential and then loosely by DFT, which in a few left the potential's cell as it was.", "In our tests the cohesive energies of 22 transition metals missed by 0.4 eV per atom on average, and a compound carries its elements' errors in proportion.", "The states at the Fermi level are averaged over about 0.1 eV.", "The formation energy is relative to fcc Pt, fcc Cu and α-rhombohedral B.", "Our list of phases has no other structure of this formula, so none was compared."], "values": {"formation_energy_eV_per_atom": -0.255, "energy_above_hull_meV_per_atom": 0, "cohesive_energy_eV_per_atom": 5.62, "band_gap_eV": 0.0, "states_at_fermi_level_per_eV_per_atom": 0.25, "unenhanced_sommerfeld_coefficient_mJ_per_K2_per_mol_of_atoms": 0.59, "density_g_per_cm3": 15.55, "volume_Å3_per_atom": 12.4, "magnetic_order": "none", "formation_energy_with_spin_orbit_eV_per_atom": -0.233, "band_gap_with_spin_orbit_eV": 0.0, "states_at_fermi_level_with_spin_orbit_per_eV_per_atom": 0.26, "dimensions_of_bonding": 3, "is_polar": false, "nearest_neighbours_Å": {"Pt–B": 2.17, "Cu–B": 2.19}, "neighbours": {"Pt": "3 B (1 at 2.17 and 2 at 2.27 Å), 4 Cu (2 at 2.63 and 2 at 2.68 Å) and 4 Pt (1 at 2.74, 1 at 2.77 and 2 at 2.86 Å)", "Cu": "1 B at 2.19 Å, 8 Pt (4 at 2.63 and 4 at 2.68 Å) and 2 Cu at 2.76 Å", "B": "6 Pt (2 at 2.17 and 4 at 2.27 Å) and 1 Cu at 2.19 Å"}, "lowest_mixture_of_other_formulas": [{"formula": "Pt3Cu3B", "space_group": "Fd-3m", "share_of_atoms": 0.389, "formation_energy_eV_per_atom": -0.23, "structure_is_by_analogy": true}, {"formula": "Pt2B", "space_group": "Pnnm", "share_of_atoms": 0.333, "formation_energy_eV_per_atom": -0.285, "structure_is_by_analogy": true}, {"formula": "Pt4Cu3B3", "space_group": "I-43d", "share_of_atoms": 0.278, "formation_energy_eV_per_atom": -0.206, "structure_is_from": "OQMD"}], "energy_above_that_mixture_meV_per_atom": -13}, "structure": {"cell": {"a": 3.383, "b": 10.645, "c": 5.512}, "sites": [["Pt", "8f", 0, 0.1419, -0.0014], ["Cu", "4c", 0, 0.5042, 0.25], ["B", "4c", 0, 0.2987, 0.25]], "relaxed_in": "r²SCAN", "before_relaxation": {"source": "a calculated one from the Open Quantum Materials Database", "space_group": "Cmcm", "cell": {"a": 3.307, "b": 11.148, "c": 5.529}, "sites": [["Pt", "8f", 0, 0.1446, 0.0002], ["Cu", "4c", 0, 0.5023, 0.25], ["B", "4c", 0, 0.2992, 0.25]]}}, "notes_on_the_results": {"notes": ["The relaxed crystal is itself among the listed phases, one from OQMD.", "No lower state came from starting with parallel spins.", "Its electrons could fill whole bands, but these overlap the next by at least 1.62 eV."]}, "run_times": {"relaxation_and_ground_state": ["The learned potential PET-MAD, first guess at the structure, which DFT may not use (8 atoms): 19 s on 4 vCPUs (AMD EPYC).", "Our DFT code, r²SCAN single point, 5 runs (8 atoms): from 12 s (96 k-points, spin-polarised) to 21 s (900 k-points) on 4 vCPUs (AMD EPYC), summing to 80 s.", "Our DFT code, r²SCAN relaxation, 2 runs (8 atoms): 12 s (384 k-points, 6 steps) and 16 s (900 k-points, 5 steps) on 16 vCPUs.", "Our DFT code, r²SCAN single point with band energies (8 atoms, 480 k-points, bands at 374 k-points): 12 s on 16 vCPUs (AMD EPYC).", "Our DFT code, r²SCAN single point with density of states (8 atoms, 300 k-points, 2,400-point k-mesh for the density of states): 7 s on 16 vCPUs (AMD EPYC).", "Our DFT code, r²SCAN+SOC single point with density of states (8 atoms, 300 k-points, 2,400-point k-mesh for the density of states): 34 s on 16 vCPUs (AMD EPYC).", "Together these used 28 vCPU-minutes."]}}